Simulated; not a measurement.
{"formula": "LiSn2SbTe4", "space_group": "P2/m", "property": "plasma frequency and Fermi velocity", "method": {"name": "r²SCAN+rVV10", "program": "The DFT code and BoltzTraP2 26.3.1", "known_error": "In our tests on 28 metals, its plasma frequencies missed the measured ones by 13% in the median and were mostly too high, most of all in the magnets Fe and FeSn, at 1.7 and 2.6 times the measured."}, "notes": ["BoltzTraP2 interpolated the bands from 13982 irreducible k-points. The sums over the Fermi surface are at 300 K, without spin–orbit coupling. The plasma frequency is Drude's, unscreened. All electrons are taken to have one mean free path λ, which isn't calculated. Correlations that make electrons heavier are left out."], "values": {"plasma_frequency_eV": 1.78, "rms_fermi_velocity_1e5_m_per_s": 6.18, "resistivity_times_mean_free_path_1e-16_ohm_m2": 103, "lowest_plasma_frequency_eV": 1.13, "highest_plasma_frequency_eV": 2.1, "resistivity_times_mean_free_path_along_best_axis_1e-16_ohm_m2": 81.8, "resistivity_times_mean_free_path_along_worst_axis_1e-16_ohm_m2": 194}, "structure": {"cell": {"a": 7.556, "b": 4.393, "c": 7.56, "beta": 109.08}, "sites": [["Li", "1a", 0, 0, 0], ["Sn", "1f", 0, 0.5, 0.5], ["Sn", "1g", 0.5, 0, 0.5], ["Sb", "1e", 0.5, 0.5, 0], ["Te", "2m", 0.2451, 0, 0.7595], ["Te", "2n", 0.2424, 0.5, 0.2392]], "relaxed_in": "r²SCAN+rVV10", "starting_structure": "a calculated one from the Alexandria database"}, "ground_state": {"method": "r²SCAN+rVV10", "program": "dft", "energy_above_hull_meV_per_atom": 23, "magnetic_order": "none"}, "notes_on_the_results": {"notes": ["The plasma frequency is 2.10 eV along b, 1.97 at 3° from [101] and 1.13 at 3° from [10−1], with a root mean square of 1.78. On their own k-mesh, these sums have 0.095 states per eV and atom at the Fermi level.", "The resistivity times λ is 81.8 × 10⁻¹⁶ Ω m² along b, 86.1 at 2° from [101] and 194 at 2° from [10−1], with a harmonic mean of 103."]}, "run_times": {"this_property": ["r²SCAN+rVV10 single point with band energies, 18 runs (8 atoms, 210 k-points): from 11 s (bands at 320 k-points) to 2.3 min (bands at 2,331 k-points) on 16 vCPUs (Intel Xeon), summing to 12 min.", "BoltzTraP2, band interpolation and Boltzmann transport, 4 runs (8 atoms): from 5 s (4 bands, 100 irreducible k-points) to 19 s (5 bands, 1,744 irreducible k-points) on 4 vCPUs (Intel Xeon), summing to 43 s.", "BoltzTraP2, band interpolation and Boltzmann transport, 2 runs (8 atoms, 5 bands): 46 s (4,862 irreducible k-points) and 9.1 min (13,982 irreducible k-points) on 32 vCPUs.", "Together these used 8.6 vCPU-hours."]}}